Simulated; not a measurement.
{"material": "amorphous SiO₂/largely crystalline HfO₂ with an oxide layer of 75% Ba and 25% Po", "family": "dipole layers between amorphous silica and largely crystalline hafnia", "design": {"dopant": "Ba", "codopant": "Po", "share": 25}, "added_cations_1e14_per_cm2": {"Ba": 5.44, "Po": 1.81}, "method": "Learned potentials made this structure. NEP89 quenched the two films, and PET-MAD relaxed them, and then, with every mass set to 25 u, melted the middle of the stack at 5000 K, held it at 3200 K for 4.5 ps, cooled it to 1400 K in 9 ps and then to 100 K, and relaxed it. r²SCAN at 500 eV (PAW, Γ point, dipole correction) then relaxed it for up to 12 steps, towards 0.12 eV/Å. Atoms tagged 0 stayed where the potentials put them, and those tagged 2 moved as one body. The undoped stacks' and crystalline oxides' values were calculated beforehand in the DFT code, with the same PAW files. A threshold shift is the vacuum step of a blank, which is the same stack with a layer of HfO₂, less this stack's.", "check_against_measurements": "This method missed its check: for six elements, differences between mean shifts were 0.32 V off, where 0.25 was allowed and predicting no change gives 0.44. That supports a large change's direction, and not its size. The other quantities are unchecked. No measured shift was compared for Ba. No measured shift was compared for Po.", "limits": "There is no silicon channel, gate metal or fixed charge, and the layer was put at the interface by hand. The potentials have no explicit long-range electrostatics. PET-MAD's energies favour large dipoles more than r²SCAN's do, so it probably exaggerates differences between layers. The slab's free faces can set its gap. The melt's height is fixed by an assumed volume for each oxide, which the added thickness mostly repeats.", "note": "This is one small glass. Its step scatters from glass to glass by 0.6 to 1.2 V, depending on the layer, so only the mean of many is a prediction. A state's shares are as the DFT code divides it among the atoms, and another division would give other shares.", "zero_of_the_shifts": "The blank only adds HfO₂ to HfO₂, which should shift nothing, yet its vacuum step lies 0.26 ± 0.05 V from that of the stack with no layer, for an unknown cause. So the zero of these shifts is unsure by about that much, and those from the blank were mostly more negative than the measured ones.", "threshold_shift_of_all_cells_V": {"mean": -1.208, "standard_error": 0.083, "cells": 128, "mean_from_the_stack_with_no_layer": -0.944}, "r2SCAN": {"vacuum_step_hafnia_less_silica_eV": -2.76, "slab_gap_eV": 2.274, "highest_filled_state_shares": {"O": 0.94, "Si": 0.04, "Hf": 0.0, "Po": 0.0, "Ba": 0.02}, "lowest_empty_state_shares": {"O": 0.47, "Si": 0.01, "Hf": 0.15, "Po": 0.35, "Ba": 0.02}, "threshold_shift_V": 0.837, "largest_force_left_eV_per_angstrom": 0.066, "dopants": {"Ba": {"effective_coordination_number": 4.89, "oxygen_bond_angstrom": 2.625, "share_of_its_oxygens_on_Si": 0.57, "share_of_its_oxygens_on_Hf": 0.43}, "Po": {"effective_coordination_number": 3.42, "oxygen_bond_angstrom": 2.067, "share_of_its_oxygens_on_Si": 0.43, "share_of_its_oxygens_on_Hf": 0.43}}, "Si_O_Si_bridges": 41, "oxygens_on_one_Si": 14, "O_O_bonds": 0}, "structure_from_the_learned_potentials": {"cell_angstrom": [10.5, 10.5, 30.0], "elements": "O O O O O Si O Si O O O O Si O Si O Si O Si O O O O Si O Si Si Si O Si O O O Si O Si Si O Si Si O O Si O O Si O Si O O O O O O O Si Si O O O O Si O O O O O O Si O O Si O O O O Hf O Hf Hf Hf Hf O O O O O O O Hf O O O O O O Hf O Hf Hf O O O O O O Hf O O O O Hf O Hf O O O Hf O Hf O O O O Hf O O O O O Hf Hf Hf O O Hf Hf O O Hf O Hf Hf Hf Po O O Ba Ba O Ba O O O Po Ba O Ba O O Ba O", "tags": "111010001010100110011111111010010001111111010010001100111010000001000010112111222221212221211121221211112122112121212222221122122212111112112112111111111111111111", "positions_angstrom": [[2.382, 0.545, 12.579], [2.452, 7.473, 9.824], [5.3, 5.929, 12.001], [7.817, 4.798, 8.166], [7.504, 2.626, 15.023], [1.522, 1.25, 6.416], [5.402, 3.393, 7.91], [4.64, 0.647, 6.547], [8.738, 8.732, 10.519], [2.52, 8.545, 5.596], [4.226, 4.523, 9.988], [1.077, 5.396, 6.896], [3.2, 10.112, 11.576], [9.558, 6.74, 8.128], [8.636, 4.002, 7.01], [9.402, 0.801, 9.38], [2.217, 7.415, 11.406], [3.071, 0.876, 6.302], [10.462, 2.067, 8.769], [6.129, 8.517, 11.026], [0.695, 7.6, 11.869], [7.328, 6.762, 9.519], [6.756, 9.819, 13.261], [9.083, 2.635, 15.525], [6.984, 2.856, 12.334], [7.501, 7.689, 10.776], [6.233, 9.942, 11.769], [1.106, 8.886, 6.313], [6.773, 4.938, 13.974], [4.436, 5.568, 5.914], [0.708, 10.421, 5.853], [0.477, 2.755, 10.09], [4.964, 9.688, 5.913], [10.241, 6.297, 6.708], [1.336, 2.779, 5.81], [6.717, 8.916, 14.634], [4.026, 5.064, 11.522], [4.779, 0.142, 11.624], [3.67, 3.714, 14.046], [8.955, 10.382, 10.635], [2.673, 5.904, 11.792], [9.352, 5.307, 10.372], [2.011, 4.146, 6.442], [9.897, 10.428, 11.976], [1.316, 8.785, 7.94], [4.153, 4.334, 8.394], [3.864, 3.736, 12.4], [5.995, 3.208, 6.385], [0.04, 7.7, 5.93], [4.352, 5.691, 7.535], [7.727, 6.856, 12.205], [0.432, 6.868, 14.695], [7.597, 3.036, 6.279], [9.241, 5.176, 6.041], [2.819, 9.989, 9.973], [6.613, 3.272, 13.783], [6.47, 6.261, 13.08], [9.753, 3.099, 7.751], [6.063, 7.434, 14.136], [5.626, 4.54, 5.52], [3.855, 8.33, 7.834], [4.02, 8.399, 6.205], [4.667, 7.1, 5.469], [5.421, 1.825, 5.781], [1.115, 1.322, 7.961], [3.154, 8.548, 12.151], [2.792, 3.655, 7.796], [5.012, 0.698, 8.131], [2.661, 8.774, 8.857], [3.067, 4.83, 5.4], [5.105, 2.939, 14.458], [8.626, 5.834, 9.096], [8.254, 8.832, 15.092], [0.556, 2.69, 18.683], [2.212, 1.991, 24.598], [2.16, 0.388, 21.008], [3.947, 10.018, 20.395], [7.8, 7.941, 19.524], [7.461, 8.388, 24.171], [2.21, 5.802, 23.076], [0.461, 8.389, 24.174], [0.461, 3.138, 24.173], [7.462, 6.915, 22.783], [9.255, 0.078, 20.854], [0.46, 9.64, 22.589], [1.852, 0.841, 16.273], [0.462, 1.667, 22.784], [5.712, 7.243, 24.597], [0.462, 4.39, 22.591], [5.868, 6.903, 19.159], [9.209, 9.682, 24.545], [2.532, 8.508, 20.124], [2.13, 5.497, 20.959], [0.13, 7.86, 19.625], [9.21, 1.991, 24.597], [2.506, 3.057, 20.146], [3.962, 8.388, 24.174], [7.46, 1.666, 22.783], [7.366, 4.166, 20.516], [5.71, 5.802, 23.075], [9.484, 6.544, 17.159], [3.703, 2.929, 17.402], [5.787, 5.642, 20.986], [5.426, 8.666, 19.974], [2.211, 7.242, 24.6], [7.63, 0.369, 18.803], [5.71, 0.553, 23.073], [9.211, 7.241, 24.599], [5.721, 0.431, 20.993], [3.693, 0.401, 18.661], [3.959, 4.388, 22.592], [0.66, 9.611, 20.473], [7.46, 9.639, 22.588], [2.068, 6.775, 19.234], [3.959, 9.638, 22.59], [7.386, 5.368, 18.873], [2.208, 9.683, 24.548], [2.21, 0.553, 23.074], [0.461, 6.916, 22.784], [9.211, 0.553, 23.072], [5.711, 1.992, 24.598], [5.71, 4.434, 24.55], [9.035, 2.966, 20.238], [9.169, 5.494, 20.93], [7.461, 3.138, 24.174], [3.961, 1.666, 22.784], [0.396, 0.107, 18.766], [3.96, 6.915, 22.787], [7.459, 4.389, 22.59], [2.208, 4.433, 24.55], [9.185, 6.496, 19.163], [9.211, 5.802, 23.075], [7.289, 9.748, 20.385], [5.694, 3.249, 19.963], [0.521, 5.349, 18.955], [2.345, 1.774, 18.044], [4.04, 4.282, 20.466], [9.21, 4.431, 24.547], [5.451, 7.069, 17.322], [9.387, 1.464, 18.907], [5.711, 9.684, 24.547], [0.653, 3.944, 20.352], [1.418, 1.08, 14.35], [3.961, 3.138, 24.175], [0.495, 5.57, 16.2], [3.678, 5.143, 14.781], [7.377, 0.308, 10.971], [10.291, 3.948, 12.024], [3.594, 7.769, 15.358], [2.33, 2.866, 14.292], [5.769, 1.031, 17.017], [8.963, 1.914, 16.982], [0.76, 9.573, 14.336], [3.948, 5.809, 19.12], [9.932, 8.606, 13.169], [5.509, 4.66, 16.654], [1.855, 7.157, 17.297], [10.251, 9.092, 16.708], [10.071, 1.829, 14.51], [9.504, 4.195, 15.485], [5.843, 2.103, 10.038], [5.597, 9.531, 15.587]]}, "structure_after_r2SCAN": {"cell_angstrom": [10.5, 10.5, 30.0], "elements": "O O O O O Si O Si O O O O Si O Si O Si O Si O O O O Si O Si Si Si O Si O O O Si O Si Si O Si Si O O Si O O Si O Si O O O O O O O Si Si O O O O Si O O O O O O Si O O Si O O O O Hf O Hf Hf Hf Hf O O O O O O O Hf O O O O O O Hf O Hf Hf O O O O O O Hf O O O O Hf O Hf O O O Hf O Hf O O O O Hf O O O O O Hf Hf Hf O O Hf Hf O O Hf O Hf Hf Hf Po O O Ba Ba O Ba O O O Po Ba O Ba O O Ba O", "tags": "111010001010100110011111111010010001111111010010001100111010000001000010112111222221212221211121221211112122112121212222221122122212111112112112111111111111111111", "positions_angstrom": [[2.492, 0.533, 12.554], [2.522, 7.456, 9.811], [5.436, 5.844, 11.988], [7.817, 4.798, 8.166], [7.622, 2.51, 14.928], [1.522, 1.25, 6.416], [5.402, 3.393, 7.91], [4.64, 0.647, 6.547], [8.812, 8.702, 10.507], [2.52, 8.545, 5.596], [4.274, 4.511, 9.983], [1.077, 5.396, 6.896], [3.301, 10.118, 11.53], [9.558, 6.74, 8.128], [8.636, 4.002, 7.01], [9.401, 0.794, 9.36], [2.345, 7.412, 11.394], [3.071, 0.876, 6.302], [10.462, 2.067, 8.769], [6.203, 8.504, 11.064], [0.817, 7.586, 11.834], [7.331, 6.76, 9.521], [6.731, 9.801, 13.307], [9.192, 2.502, 15.448], [7.114, 2.809, 12.238], [7.563, 7.677, 10.773], [6.294, 9.937, 11.787], [1.106, 8.886, 6.313], [6.941, 4.847, 13.921], [4.436, 5.568, 5.914], [0.708, 10.421, 5.853], [0.46, 2.742, 10.1], [4.964, 9.688, 5.913], [10.241, 6.297, 6.708], [1.336, 2.779, 5.81], [6.826, 8.821, 14.625], [4.126, 5.026, 11.516], [4.868, 0.165, 11.554], [3.785, 3.634, 14.006], [9.035, 10.352, 10.623], [2.818, 5.923, 11.826], [9.339, 5.294, 10.375], [2.011, 4.146, 6.442], [10.021, 10.378, 11.93], [1.316, 8.785, 7.94], [4.153, 4.334, 8.394], [3.915, 3.689, 12.366], [5.995, 3.208, 6.385], [0.04, 7.7, 5.93], [4.352, 5.691, 7.535], [7.84, 6.842, 12.193], [0.505, 6.692, 14.543], [7.597, 3.036, 6.279], [9.241, 5.176, 6.041], [2.822, 9.985, 9.968], [6.743, 3.186, 13.694], [6.61, 6.182, 13.053], [9.753, 3.099, 7.751], [6.198, 7.334, 14.125], [5.626, 4.54, 5.52], [3.855, 8.33, 7.834], [4.02, 8.399, 6.205], [4.667, 7.1, 5.469], [5.421, 1.825, 5.781], [1.115, 1.322, 7.961], [3.28, 8.557, 12.123], [2.792, 3.655, 7.796], [5.012, 0.698, 8.131], [2.661, 8.774, 8.857], [3.067, 4.83, 5.4], [5.234, 2.857, 14.358], [8.626, 5.834, 9.096], [8.387, 8.76, 14.986], [0.702, 2.478, 18.564], [2.392, 1.729, 24.439], [2.34, 0.157, 20.851], [4.131, 9.795, 20.234], [7.987, 7.707, 19.411], [7.642, 8.127, 24.012], [2.39, 5.54, 22.917], [0.642, 8.128, 24.015], [0.642, 2.876, 24.014], [7.642, 6.654, 22.624], [9.436, -0.142, 20.713], [0.641, 9.378, 22.43], [2.033, 0.707, 16.195], [0.642, 1.405, 22.625], [5.893, 6.982, 24.438], [0.642, 4.128, 22.432], [6.06, 6.695, 19.034], [9.39, 9.421, 24.386], [2.715, 8.299, 19.932], [2.306, 5.273, 20.801], [0.316, 7.622, 19.498], [9.391, 1.729, 24.438], [2.659, 2.839, 20.015], [4.142, 8.126, 24.016], [7.641, 1.404, 22.624], [7.533, 3.935, 20.356], [5.891, 5.54, 22.916], [9.664, 6.384, 17.026], [3.869, 2.798, 17.359], [5.961, 5.393, 20.834], [5.613, 8.454, 19.826], [2.391, 6.98, 24.441], [7.819, 0.116, 18.65], [5.891, 0.291, 22.914], [9.392, 6.98, 24.44], [5.905, 0.206, 20.838], [3.896, 0.218, 18.526], [4.14, 4.126, 22.433], [0.845, 9.38, 20.317], [7.641, 9.377, 22.429], [2.242, 6.554, 19.076], [4.14, 9.376, 22.431], [7.578, 5.142, 18.725], [2.389, 9.422, 24.389], [2.391, 0.291, 22.915], [0.642, 6.655, 22.625], [9.392, 0.292, 22.913], [5.891, 1.731, 24.439], [5.891, 4.172, 24.391], [9.184, 2.727, 20.117], [9.378, 5.236, 20.771], [7.641, 2.876, 24.015], [4.142, 1.404, 22.626], [0.563, -0.111, 18.631], [4.141, 6.653, 22.628], [7.639, 4.127, 22.431], [2.388, 4.171, 24.392], [9.366, 6.275, 19.012], [9.392, 5.541, 22.916], [7.467, 9.519, 20.235], [5.872, 3.016, 19.795], [0.698, 5.122, 18.788], [2.536, 1.606, 17.973], [4.208, 4.052, 20.285], [9.391, 4.17, 24.388], [5.658, 6.891, 17.213], [9.553, 1.242, 18.789], [5.892, 9.422, 24.388], [0.789, 3.74, 20.208], [1.542, 1.004, 14.305], [4.142, 2.876, 24.016], [0.656, 5.423, 16.034], [3.827, 5.055, 14.751], [7.486, 0.267, 11.044], [10.407, 3.995, 12.016], [3.728, 7.675, 15.244], [2.443, 2.806, 14.309], [5.97, 0.943, 16.943], [9.055, 1.763, 16.894], [0.889, 9.479, 14.271], [4.133, 5.604, 18.975], [10.056, 8.58, 13.08], [5.7, 4.519, 16.544], [2.025, 6.939, 17.143], [10.391, 8.904, 16.597], [10.182, 1.7, 14.442], [9.632, 4.053, 15.447], [6.12, 2.068, 9.885], [5.739, 9.373, 15.651]]}, "run_times": ["melt and quench of 2 cells with the learned potential PET-MAD, 64 runs (162 atoms): 1,970 to 12,846 s each on 4 vCPUs (AMD EPYC, Intel Xeon).", "r²SCAN relaxation, 128 runs (162 atoms): 371 to 2,532 s each on 16 vCPUs (AMD EPYC, Intel Xeon).", "HSE06 single point, 4 runs (162 atoms): 584 to 1,464 s each on 16 vCPUs (AMD EPYC, Intel Xeon)."]}